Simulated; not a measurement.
{"series": "The ions of Pt(acac)X, in the gas", "what_changes": "the ligand X", "about": "These values are gathered from the members' own records, and the series may have further members that aren't given here. A pair of members is compared in the methods that have both. The methods disagree on it if two put it in opposite orders, each by more than any stated margin, and it's otherwise too close to tell if one is within that margin. Signs are counted likewise. A percentage is null where the mean size is within the margin. Agreement between methods doesn't show that they're right.", "quantities": [{"quantity": "the vertical ionisation energy, in eV", "methods_and_checks": ["Single points in PySCF, in a triple-zeta basis with diffuse functions (quadruple zeta for CCSD(T)), on ωB97X-D3(BJ) structures, with a shared spin–orbit shift and, unless the value is vertical, zero-point energy. A member may never have been made. The check that follows covers only the members that are marked as within it. On 24 measured vertical ionisation energies of transition metals' compounds (d⁰ and d¹⁰ halides and oxides, metallocenes and two carbonyls), ωB97M-V is off by a mean of 0.22 eV (2.3%), which passes the limit of 5% that was set beforehand, as do its trends."], "members": [{"member": "PtF(acac) (X = F)", "ωB97M-V": 8.71, "PBE0-D3(BJ)": 8.45, "r²SCAN-D4": 8.16, "B2GP-PLYP-D3(BJ)": 8.65}, {"member": "Pt(NH2)(acac) (X = NH2, amido)", "note": "In the reference determinant of B2GP-PLYP-D3(BJ), Pt(NH2)(acac)⁺ at the neutral's structure is a mixture of spins (⟨S²⟩ is 0.90, against 0.75 for a pure doublet), which makes B2GP-PLYP-D3(BJ) less sure.", "ωB97M-V": 7.89, "PBE0-D3(BJ)": 7.74, "r²SCAN-D4": 7.66, "B2GP-PLYP-D3(BJ)": 7.99}, {"member": "Pt(OH)(acac) (X = OH, hydroxo)", "ωB97M-V": 8.3, "PBE0-D3(BJ)": 8.06, "r²SCAN-D4": 7.84, "B2GP-PLYP-D3(BJ)": 8.29}, {"member": "Pt(acac)2 (X = acac, acetylacetonato)", "ωB97M-V": 7.69, "PBE0-D3(BJ)": 7.35, "r²SCAN-D4": 7.1, "B2GP-PLYP-D3(BJ)": 7.5}], "agreement": {"margin": 0.05, "all methods": {"on_each_member's_sign": {"agree": 4, "disagree": 0}, "on_each_pair's_order": {"agree": 6, "disagree": 0}}, "PBE0-D3(BJ) against ωB97M-V": {"on_each_member's_sign": {"agree": 4, "disagree": 0}, "on_each_pair's_order": {"agree": 6, "disagree": 0}, "mean_difference": -0.248, "mean_absolute_difference_as_percent_of_the_mean_size": 3.0, "mean_absolute_difference_in_changes_between_members_as_percent_of_their_mean_size": 17.0}, "r²SCAN-D4 against ωB97M-V": {"on_each_member's_sign": {"agree": 4, "disagree": 0}, "on_each_pair's_order": {"agree": 6, "disagree": 0}, "mean_difference": -0.458, "mean_absolute_difference_as_percent_of_the_mean_size": 5.6, "mean_absolute_difference_in_changes_between_members_as_percent_of_their_mean_size": 33.7}, "B2GP-PLYP-D3(BJ) against ωB97M-V": {"on_each_member's_sign": {"agree": 4, "disagree": 0}, "on_each_pair's_order": {"agree": 6, "disagree": 0}, "mean_difference": -0.04, "mean_absolute_difference_as_percent_of_the_mean_size": 1.1, "mean_absolute_difference_in_changes_between_members_as_percent_of_their_mean_size": 26.5}}}, {"quantity": "the adiabatic ionisation energy, in eV", "methods_and_checks": ["Single points in PySCF, in a triple-zeta basis with diffuse functions (quadruple zeta for CCSD(T)), on ωB97X-D3(BJ) structures, with a shared spin–orbit shift and, unless the value is vertical, zero-point energy. A member may never have been made. Each ion has the lowest form that any start reached. Other isomers weren't searched for, and may lie lower. The check that follows covers only the members that are marked as within it. On 23 measured adiabatic ionisation energies of transition metals' compounds (small oxides, carbonyls, Cp compounds and three monofluorides), ωB97M-V is off by a mean of 0.22 eV (2.9%), which passes the limit of 5% that was set beforehand, as do its trends."], "members": [{"member": "PtF(acac) (X = F)", "ωB97M-V": 8.47, "PBE0-D3(BJ)": 8.24, "r²SCAN-D4": 8.01, "B2GP-PLYP-D3(BJ)": 8.41}, {"member": "Pt(NH2)(acac) (X = NH2, amido)", "ωB97M-V": 7.55, "PBE0-D3(BJ)": 7.4, "r²SCAN-D4": 7.35, "B2GP-PLYP-D3(BJ)": 7.61}, {"member": "Pt(OH)(acac) (X = OH, hydroxo)", "ωB97M-V": 7.87, "PBE0-D3(BJ)": 7.65, "r²SCAN-D4": 7.5, "B2GP-PLYP-D3(BJ)": 7.79}, {"member": "Pt(acac)2 (X = acac, acetylacetonato)", "ωB97M-V": 7.47, "PBE0-D3(BJ)": 7.15, "r²SCAN-D4": 6.93, "B2GP-PLYP-D3(BJ)": 7.32}], "agreement": {"margin": 0.05, "all methods": {"on_each_member's_sign": {"agree": 4, "disagree": 0}, "on_each_pair's_order": {"agree": 6, "disagree": 0}}, "PBE0-D3(BJ) against ωB97M-V": {"on_each_member's_sign": {"agree": 4, "disagree": 0}, "on_each_pair's_order": {"agree": 6, "disagree": 0}, "mean_difference": -0.23, "mean_absolute_difference_as_percent_of_the_mean_size": 2.9, "mean_absolute_difference_in_changes_between_members_as_percent_of_their_mean_size": 15.7}, "r²SCAN-D4 against ωB97M-V": {"on_each_member's_sign": {"agree": 4, "disagree": 0}, "on_each_pair's_order": {"agree": 6, "disagree": 0}, "mean_difference": -0.393, "mean_absolute_difference_as_percent_of_the_mean_size": 5.0, "mean_absolute_difference_in_changes_between_members_as_percent_of_their_mean_size": 33.4}, "B2GP-PLYP-D3(BJ) against ωB97M-V": {"on_each_member's_sign": {"agree": 4, "disagree": 0}, "on_each_pair's_order": {"agree": 6, "disagree": 0}, "mean_difference": -0.0575, "mean_absolute_difference_as_percent_of_the_mean_size": 1.1, "mean_absolute_difference_in_changes_between_members_as_percent_of_their_mean_size": 19.6}}}, {"quantity": "the adiabatic electron affinity, in eV", "methods_and_checks": ["Single points in PySCF, in a triple-zeta basis with diffuse functions (quadruple zeta for CCSD(T)), on ωB97X-D3(BJ) structures, with a shared spin–orbit shift and, unless the value is vertical, zero-point energy. A member may never have been made. Each ion has the lowest form that any start reached. Other isomers weren't searched for, and may lie lower. The check that follows covers only the members that are marked as within it. On 36 measured adiabatic electron affinities of transition metals' compounds (mostly oxides and carbonyls, with only two halides), ωB97M-V is off by a mean of 0.20 eV (9.8%), which passes the limit of 12% that was set beforehand, as do its trends."], "members": [{"member": "PtF(acac) (X = F)", "ωB97M-V": 1.88, "PBE0-D3(BJ)": 1.8, "r²SCAN-D4": 1.84, "B2GP-PLYP-D3(BJ)": 1.91}, {"member": "Pt(NH2)(acac) (X = NH2, amido)", "ωB97M-V": 1.11, "PBE0-D3(BJ)": 0.96, "r²SCAN-D4": 0.92, "B2GP-PLYP-D3(BJ)": 1.01}, {"member": "Pt(OH)(acac) (X = OH, hydroxo)", "ωB97M-V": 1.61, "PBE0-D3(BJ)": 1.51, "r²SCAN-D4": 1.52, "B2GP-PLYP-D3(BJ)": 1.61}, {"member": "Pt(acac)2 (X = acac, acetylacetonato)", "ωB97M-V": 0.02, "PBE0-D3(BJ)": 0.16, "r²SCAN-D4": 0.36, "B2GP-PLYP-D3(BJ)": -0.02}], "agreement": {"margin": 0.05, "all methods": {"on_each_member's_sign": {"agree": 3, "disagree": 0, "too_close_to_tell": 1}, "on_each_pair's_order": {"agree": 6, "disagree": 0}}, "PBE0-D3(BJ) against ωB97M-V": {"on_each_member's_sign": {"agree": 3, "disagree": 0, "too_close_to_tell": 1}, "on_each_pair's_order": {"agree": 6, "disagree": 0}, "mean_difference": -0.0475, "mean_absolute_difference_as_percent_of_the_mean_size": 10.2, "mean_absolute_difference_in_changes_between_members_as_percent_of_their_mean_size": 14.6}, "r²SCAN-D4 against ωB97M-V": {"on_each_member's_sign": {"agree": 3, "disagree": 0, "too_close_to_tell": 1}, "on_each_pair's_order": {"agree": 6, "disagree": 0}, "mean_difference": 0.005, "mean_absolute_difference_as_percent_of_the_mean_size": 14.3, "mean_absolute_difference_in_changes_between_members_as_percent_of_their_mean_size": 27.0}, "B2GP-PLYP-D3(BJ) against ωB97M-V": {"on_each_member's_sign": {"agree": 3, "disagree": 0, "too_close_to_tell": 1}, "on_each_pair's_order": {"agree": 6, "disagree": 0}, "mean_difference": -0.0275, "mean_absolute_difference_as_percent_of_the_mean_size": 3.7, "mean_absolute_difference_in_changes_between_members_as_percent_of_their_mean_size": 7.1}}}, {"quantity": "the peak of the total cross section for ionisation by electrons, in Å²", "methods_and_checks": ["The binary-encounter-Bethe (BEB) model, on PySCF's Hartree–Fock orbitals with its threshold moved to DFT's ionisation energy, or on G₀W₀'s levels from ωB97X-D3(BJ). Both have core potentials beyond Ne. On 1 measured peak cross section of a transition metal's compound, BEB on Hartree–Fock's levels is off by 0.30 Å² (2.0%), but that is too few to judge."], "members": [{"member": "PtF(acac) (X = F)", "BEB on Hartree–Fock's levels": 19.5, "BEB on G₀W₀'s levels": 23.6}, {"member": "Pt(NH2)(acac) (X = NH2, amido)", "BEB on Hartree–Fock's levels": 22.3, "BEB on G₀W₀'s levels": 26.9}, {"member": "Pt(OH)(acac) (X = OH, hydroxo)", "BEB on Hartree–Fock's levels": 21.1, "BEB on G₀W₀'s levels": 25.3}, {"member": "Pt(acac)2 (X = acac, acetylacetonato)", "BEB on Hartree–Fock's levels": 33.3, "BEB on G₀W₀'s levels": 40.2}], "agreement": {"BEB on G₀W₀'s levels against BEB on Hartree–Fock's levels": {"on_each_member's_sign": {"agree": 4, "disagree": 0}, "on_each_pair's_order": {"agree": 6, "disagree": 0}, "mean_difference": 4.95, "mean_absolute_difference_as_percent_of_the_mean_size": 20.6, "mean_absolute_difference_in_changes_between_members_as_percent_of_their_mean_size": 20.7}}}, {"quantity": "the mean static electronic polarisability, in Å³", "methods_and_checks": ["ωB97M-V without its VV10 term, in PySCF, with all electrons in x2c-TZVPPall and diffuse functions. The polarisability is the electronic part alone, from the dipole in small static fields. The check that follows covers only the members that are marked as within it. On 16 measured polarisabilities (of hydrides, halides, three metallocenes and OsO4), ωB97M-V is off by a mean of 0.31 Å³ (3.6%), which passes the limit of 6% that was set beforehand, as do its trends."], "members": [{"member": "PtF(acac) (X = F)", "ωB97M-V": 15.7}, {"member": "Pt(NH2)(acac) (X = NH2, amido)", "ωB97M-V": 18.4}, {"member": "Pt(OH)(acac) (X = OH, hydroxo)", "ωB97M-V": 17.0}, {"member": "Pt(acac)2 (X = acac, acetylacetonato)", "ωB97M-V": 27.2}]}]}